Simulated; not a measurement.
{"formula": "LiMg2InSe4", "space_group": "Pmn2_1", "property": "relaxed structure and formation energy", "method": {"name": "r²SCAN+rVV10", "program": "dft"}, "notes": ["A learned potential took the relaxation's first steps, and DFT finished it. No distortion of lower symmetry was looked for, except any that an order of spins or orbitals brings, so the crystal may be unstable against one.", "The hull is built from a list of measured and predicted phases of these elements, in the same method. Most of those were relaxed by a learned potential and then loosely by DFT, which in a few left the potential's cell as it was.", "A label such as Se1 counts that element's sites, in the structure's order.", "The formation energy is relative to bcc Li, hcp Mg, fcc In and trigonal Se.", "Our list of phases has no other structure of this formula, so none was compared.", "The gap in r²SCAN+rVV10 is typically 20 to 30% too narrow, by our tests."], "values": {"formation_energy_eV_per_atom": -1.237, "energy_above_hull_meV_per_atom": 13, "cohesive_energy_eV_per_atom": 3.58, "band_gap_eV": 2.65, "gap_is_direct": true, "least_direct_gap_eV": 2.65, "density_g_per_cm3": 3.88, "volume_Å3_per_atom": 26.02, "magnetic_order": "none", "dimensions_of_bonding": 3, "is_polar": true, "nearest_neighbours_Å": {"Li–Se": 2.53, "Mg–Se": 2.56, "In–Se": 2.59}, "neighbours": {"Li": "4 Se (1 at 2.53, 1 at 2.54 and 2 at 2.55 Å) [LiSe₄ tetrahedron]", "Mg": "4 Se (1 at 2.56 and 3 at 2.57 Å) [MgSe₄ tetrahedron]", "In": "4 Se at 2.59 Å [InSe₄ tetrahedron]", "Se1": "1 Li at 2.54 Å, 2 Mg at 2.57 Å and 1 In at 2.59 Å", "Se2": "1 Li at 2.53 Å, 2 Mg at 2.56 Å and 1 In at 2.59 Å", "Se3": "1 Li at 2.55 Å, 2 Mg at 2.57 Å and 1 In at 2.59 Å"}, "lowest_mixture_of_other_formulas": [{"formula": "MgSe", "space_group": "Fm-3m", "share_of_atoms": 0.5, "formation_energy_eV_per_atom": -1.473, "structure_is_from": "the Materials Project"}, {"formula": "LiInSe2", "space_group": "I-42d", "share_of_atoms": 0.5, "formation_energy_eV_per_atom": -1.027, "structure_is_from": "the Materials Project"}], "energy_above_that_mixture_meV_per_atom": 13}, "structure": {"cell": {"a": 8.431, "b": 7.248, "c": 6.813}, "sites": [["Li", "2a", 0, 0.1624, 0], ["Mg", "4b", 0.2486, 0.3324, 0.4988], ["In", "2a", 0, 0.8309, 0.4977], ["Se", "2a", 0, 0.1668, 0.6269], ["Se", "2a", 0, 0.8313, 0.1171], ["Se", "4b", 0.246, 0.3326, 0.1211]], "relaxed_in": "r²SCAN+rVV10", "before_relaxation": {"source": "a calculated one from the Alexandria database", "space_group": "Pmn2_1", "cell": {"a": 8.546, "b": 7.347, "c": 6.895}, "sites": [["Li", "2a", 0, 0.1618, 0], ["Mg", "4b", 0.2481, 0.3324, 0.4991], ["In", "2a", 0, 0.8294, 0.4979], ["Se", "2a", 0, 0.1661, 0.6256], ["Se", "2a", 0, 0.8299, 0.1166], ["Se", "4b", 0.2457, 0.3332, 0.1212]]}}, "notes_on_the_results": {"notes": ["Through its 4 Se, Li shares corners with 8 Mg and 4 In. Through its 4 Se, Mg shares corners with 4 Li, 4 Mg (Mg–Se–Mg 109 to 112°) and 4 In. Through its 4 Se, In shares corners with 4 Li and 8 Mg.", "No moments survive from a start with parallel spins.", "The band gap is direct, at Γ."], "on_the_method": {"known_error": "On compounds with a large volume per atom in our tests, it missed measured formation enthalpies by 0.06 eV per atom and volumes by 1.7% on average. Its competing phases and elements may have used any of our builds. Put on one zero, their energies agreed within 0.13 meV per atom in nine of ten, but about one magnetic run in fifty ended in another state."}}, "run_times": {"relaxation_and_ground_state": ["The learned potential PET-MAD, first guess at the structure, which DFT may not use (16 atoms): 9 s on 4 vCPUs (AMD EPYC).", "r²SCAN+rVV10 single point (16 atoms, 24 k-points, spin-polarised): 35 s on 4 vCPUs (Intel Xeon).", "r²SCAN+rVV10 single point (16 atoms, 96 k-points): 13 s on 16 vCPUs (Intel Xeon).", "r²SCAN+rVV10 relaxation (16 atoms, 24 k-points, 5 steps): 12 s on 16 vCPUs (Intel Xeon).", "r²SCAN+rVV10 single point with band energies (16 atoms, 24 k-points, bands at 54 k-points): 18 s on 16 vCPUs (Intel Xeon).", "r²SCAN+rVV10 single point with band energies (16 atoms, 24 k-points, bands at 4 k-points): 20 s on 4 vCPUs (Intel Xeon).", "Together these used 16 vCPU-minutes."]}}